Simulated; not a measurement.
{"formula": "La5Sc4Sn4", "space_group": "I4/m", "property": "Bader charges", "method": {"name": "r²SCAN, with Bader's analysis of the density", "program": "our DFT code", "known_error": "In our tests on over 100 crystals, our DFT code's and VASP's mean charges of an element differed by 0.01 e in the median, and by about 0.3 e at most, in perchlorates, where our DFT code's match a calculation with all the electrons."}, "notes": ["Sites are numbered by element in the order of the structure's list, and are given only where an element's atoms differ by 0.05 e or more.", "A Bader charge is not an oxidation state: in a salt it's usually smaller, and in an alloy it also counts how the atoms share the space.", "Our own script averages the atoms' charges, and gives any maximum of the density on a bond between two like atoms of a non-metal or metalloid to those atoms.", "Electrons between the atoms, as in an electride, count as an atom's unless the density has a maximum there.", "The values leave out spin–orbit coupling.", "The remaining notes are on the crystal's structure and ground state.", "r²SCAN can give a metal moments that are too large, or that the real one lacks, and can choose the wrong order."], "caution": "The crystal's structure or ground state is in some doubt; see the notes after the results.", "structure": {"cell": {"a": 13.219, "c": 4.549}, "sites": [["La", "2a", 0, 0, 0], ["La", "8h", 0.2939, 0.3683, 0], ["Sc", "8h", 0.0942, 0.5808, 0], ["Sn", "8h", 0.0589, 0.2503, 0]], "relaxed_in": "r²SCAN", "starting_structure": "a calculated one from the Alexandria database"}, "values": {"mean_charges_e": {"La": 1.11, "Sc": 1.02, "Sn": -2.23}, "charges_of_unlike_sites_e": {"La1": 0.79, "La2": 1.19}, "mean_basin_volumes_Å3": {"La": 29.3, "Sc": 17.3, "Sn": 44.1}, "electrons_outside_the_atoms_per_formula_unit": 0.69}, "ground_state": {"method": "r²SCAN", "program": "our DFT code", "energy_above_hull_meV_per_atom": 36, "magnetic_order": "ferromagnetic", "kind_of_order_is_decided_in_this_method": false}, "notes_on_the_results": {"notes": ["The density has maxima away from the nuclei, whose 0.69 electrons per formula unit belong to no atom.", "The remaining notes are on the crystal's structure and ground state.", "The magnetic order is undecided, since the lowest states are too close to rank with confidence."]}, "run_times": {"this_property": ["Our DFT code, r²SCAN single point with Bader charges (13 atoms, 324 k-points, spin-polarised): 71 s on 16 vCPUs (AMD EPYC)."]}}